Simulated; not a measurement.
{"formula": "Ni5Te2O12", "space_group": "C2", "property": "refractive index and optical absorption", "method": {"name": "r²SCAN+U by independent particles, moved to HSE06's gap, without excitons, local fields, phonons or spin–orbit coupling", "program": "dft", "known_error": "We have no test on magnets, and in our tests on 54 other crystals with direct gaps over 1.2 eV, it missed the refractive index measured below the gap by 3% on average."}, "notes": ["The onsets share the error of HSE06's gap. In our tests on 44 magnetic insulators of 3d metals, HSE06 missed the measured gap, mostly an edge of absorption, by 0.7 eV on average, and was usually too wide.", "The remaining notes are on the crystal's structure and ground state.", "In our tests on oxides of divalent Mn or Ni, the gap in r²SCAN with a U was mostly too narrow, by up to 1.8 eV.", "r²SCAN+U can choose the wrong magnetic order, or give one to a crystal that really has none."], "caution": "Some of these results are doubtful; see the notes after them.", "values": {"refractive_index_at_long_wavelengths": 2.24, "electronic_permittivity": 5.03, "refractive_index_at_589_nm": 2.49, "refractive_index_at_589_nm_by_polarisation": {"at 31° from c": 2.37, "at 18° from a": 2.52, "along b": 2.58}, "birefringence_at_long_wavelengths": 0.147, "birefringence_at_589_nm": 0.212, "abbe_number": null, "onset_of_direct_absorption_at_1_per_μm_eV": 1.81, "onset_above_band_gap_eV": 0.06, "onset_of_direct_absorption_at_10_per_μm_eV": 2.66, "direct_absorption_at_589_nm_per_μm": 1.0, "efficiency_of_an_ideal_solar_cell_0.5_μm_thick_by_direct_absorption_percent": 22.5}, "structure": {"cell": {"a": 5.032, "b": 8.91, "c": 9.823, "beta": 103.4}, "sites": [["Ni", "2a", 0, 0, 0], ["Ni", "2a", 0, 0.3408, 0], ["Ni", "2b", 0, 0.8658, 0.5], ["Ni", "4c", 0.2362, 0.669, 0.7435], ["Te", "2a", 0, 0.6707, 0], ["Te", "2b", 0, 0.1948, 0.5], ["O", "4c", 0.0889, 0.0331, 0.3903], ["O", "4c", 0.1115, 0.5202, 0.8839], ["O", "4c", 0.1139, 0.8219, 0.8863], ["O", "4c", 0.1232, 0.1702, 0.8893], ["O", "4c", 0.1248, 0.7236, 0.3916], ["O", "4c", 0.1476, 0.3345, 0.383]], "relaxed_in": "r²SCAN+U (U = 2.4 eV on Ni)", "starting_structure": "a calculated one from the Alexandria database"}, "ground_state": {"method": "r²SCAN+U", "program": "dft", "energy_above_hull_meV_per_atom": 112, "magnetic_order": "antiferromagnetic"}, "notes_on_the_results": {"notes": ["Every transition is moved up by 1.01 eV, which makes the least direct gap 1.79 eV, as in HSE06. The band gap in HSE06 is 1.75 eV, and without phonons nothing is absorbed between the two.", "The transition across r²SCAN+U's least direct gap is forbidden or nearly so: its Kane energy 2|p|²/m is under 0.01 eV. No transition at that point up to 3.0 eV higher has a mean Kane energy of 1 eV.", "Some polarisation reaches 1 per μm at 1.79 eV, and at 2.24 eV all of them do, a spread of 0.45 eV. The first polarisation lies along b and the last along a, 90° apart. In between, the strongest absorption falls back to 1.7 per μm, at 2.00 eV.", "Up to 9 eV, the mean ε₂, smoothed, has peaks of 3.5 at 3.4 eV, 2.7 at 4.8 eV and 3.8 at 6.1 eV.", "Light of 589 nm lies above the direct gap, so the index there is the real part of a complex one, which we haven't tested and which can change fast with the wavelength. The mean index rises by 0.2306 from 656 to 486 nm, for an Abbe number of 6.5, which doesn't count, since the crystal absorbs at or near those wavelengths.", "Sunlight (AM1.5G) offers 21.1 mA/cm² above the band gap of 1.75 eV, of which a film 500 nm thick on a mirror, with no reflection at its front, absorbs 16.9. With only the radiative loss of a perfect absorber with that gap, a film's efficiency would be 22.5%. That is as uncertain as the absorption near the edge.", "The shift exceeds the gap that it corrects, so the strength of the absorption near the edge is uncertain. Where that absorption is strong, the index is uncertain too, even at long wavelengths. In a magnet one shift for all transitions is crude, and those within an ion's own shell, which colour many such crystals, are missing. If p, d or f levels of Te form a band edge, spin–orbit coupling mixes them, which can brighten a weak or forbidden transition, though not one that parity forbids, and can shrink the spread between polarisations."]}, "run_times": {"this_property": ["HSE06 single point with band energies (38 atoms, 20 k-points, bands at 9 k-points, spin-polarised): 5.4 min on 32 vCPUs (AMD EPYC).", "r²SCAN+U single point with independent-particle optics, 2 runs (38 atoms, 120 k-points, spin-polarised): 8.9 min (1 k-point for the optics, 97 empty bands) and 2.6 h (149 empty bands) on 16 vCPUs (AMD EPYC).", "Together these used 47 vCPU-hours."]}}